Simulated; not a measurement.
{"formula": "LaPdAlSi2", "space_group": "I-4m2", "property": "plasma frequency and Fermi velocity", "method": {"name": "r²SCAN", "program": "The DFT code and BoltzTraP2 26.3.1", "known_error": "In our tests on 28 metals, its plasma frequencies missed the measured ones by 13% in the median and were mostly too high, most of all in the magnets Fe and FeSn, at 1.7 and 2.6 times the measured."}, "notes": ["BoltzTraP2 interpolated the bands from 3738 irreducible k-points. The sums over the Fermi surface are at 300 K, without spin–orbit coupling. The plasma frequency is Drude's, unscreened. All electrons are taken to have one mean free path λ, which isn't calculated. Correlations that make electrons heavier are left out."], "structure": {"cell": {"a": 4.186, "c": 10.477}, "sites": [["La", "2a", 0, 0, 0], ["Pd", "2c", 0, 0.5, 0.25], ["Al", "2d", 0, 0.5, 0.75], ["Si", "4e", 0, 0, 0.3852]], "relaxed_in": "r²SCAN", "starting_structure": "a calculated one from the Alexandria database"}, "values": {"plasma_frequency_eV": 2.56, "rms_fermi_velocity_1e5_m_per_s": 4.29, "resistivity_times_mean_free_path_1e-16_ohm_m2": 35.2, "lowest_plasma_frequency_eV": 2.34, "highest_plasma_frequency_eV": 2.66, "resistivity_times_mean_free_path_along_best_axis_1e-16_ohm_m2": 33.6, "resistivity_times_mean_free_path_along_worst_axis_1e-16_ohm_m2": 38.9}, "ground_state": {"method": "r²SCAN", "program": "dft", "energy_above_hull_meV_per_atom": 16, "magnetic_order": "none"}, "notes_on_the_results": {"notes": ["The plasma frequency is 2.66 eV in the ab plane and 2.34 along c, with a root mean square of 2.56. On their own k-mesh, these sums have 0.25 states per eV and atom at the Fermi level.", "The resistivity times λ is 33.6 × 10⁻¹⁶ Ω m² in the ab plane and 38.9 along c, with a harmonic mean of 35.2."]}, "run_times": {"this_property": ["r²SCAN single point with band energies, 6 runs (5 atoms, 512 k-points): from 13 s (bands at 89 k-points) to 29 s (bands at 320 k-points) on 4 vCPUs (AMD EPYC), summing to 1.9 min.", "r²SCAN single point with band energies, 4 runs (5 atoms, 512 k-points): from 11 s (bands at 525 k-points) to 20 s (bands at 1,869 k-points) on 16 vCPUs (AMD EPYC), summing to 63 s.", "BoltzTraP2, band interpolation and Boltzmann transport, 4 runs (5 atoms, 3 bands): from 5 s (89 irreducible k-points) to 16 s (1,391 irreducible k-points) on 4 vCPUs (Intel Xeon), summing to 37 s.", "BoltzTraP2, band interpolation and Boltzmann transport (5 atoms, 3 bands, 3,738 irreducible k-points): 84 s on 32 vCPUs (AMD EPYC).", "Together these used 72 vCPU-minutes."]}}